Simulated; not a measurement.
{"formula": "CsScP2Se7", "space_group": "C2", "property": "band gap under pressure", "method": {"name": "r²SCAN+rVV10, from cells of slightly less and more volume with the shape and atoms relaxed, at 0 K", "program": "dft", "known_error": "In our tests of r²SCAN on nine mostly stiff crystals without moments, the gap's dE/d ln V was on average 1.0 eV from the measured one and its dE/dP 7 meV per GPa, though a soft crystal's error per GPa can be many times that."}, "notes": ["The remaining notes are on the crystal's structure and ground state.", "The gap in r²SCAN+rVV10 is typically 20 to 30% too narrow, by our tests."], "caution": "Some of these results are doubtful; see the notes after them.", "structure": {"cell": {"a": 9.202, "b": 10.264, "c": 6.902, "beta": 99.05}, "sites": [["Cs", "2a", 0, 0, 0], ["Sc", "2b", 0, 0.6018, 0.5], ["P", "4c", 0.1956, 0.2467, 0.5875], ["Se", "2b", 0, 0.1067, 0.5], ["Se", "4c", 0.1271, 0.413, 0.7475], ["Se", "4c", 0.1576, 0.6269, 0.2046], ["Se", "4c", 0.2021, 0.7767, 0.6728]], "relaxed_in": "r²SCAN+rVV10", "starting_structure": "a calculated one from the Open Quantum Materials Database"}, "values": {"gap_slope_with_pressure_meV_per_GPa": -41.7, "gap_slope_with_log_volume_eV": 0.71, "least_direct_gap_slope_with_log_volume_eV": 0.71, "hydrostatic_bulk_modulus_GPa": 17.0}, "ground_state": {"method": "r²SCAN+rVV10", "program": "dft", "energy_above_hull_meV_per_atom": 0, "band_gap_eV": 1.57, "magnetic_order": "none"}, "notes_on_the_results": {"notes": ["With 2% less and more volume (steps of 0.02 in ln V), and the shape and atoms relaxed, the pressure changes by +0.37 and −0.31 GPa, which is a bulk modulus of 17.0 GPa. Each 1% of volume changes a by 0.13%, b by 0.29% and c by 0.58%, and the angles too.", "The r²SCAN+rVV10 gap changes by −15 meV when squeezed and by +14 meV when stretched, so dE/d ln V is 0.71 eV and dE/dP is −41.7 meV per GPa.", "The gap stays direct, so the least direct gap has nearly the same slope.", "Its elastic constants didn't settle whether the structure is mechanically stable, and these results are for it with its symmetry kept.", "A slope of under 1 eV in the volume is within the method's error, so even its sign is unsure."]}, "run_times": {"this_property": ["r²SCAN+rVV10 relaxation in a fixed cell, 7 runs (11 atoms, 128 k-points): from 19 s (3 steps) to 55 s (6 steps) on 16 vCPUs, summing to 4.5 min.", "r²SCAN+rVV10 single point with band energies, 3 runs (11 atoms, 36 k-points, bands at 58 k-points): 17 s each on 16 vCPUs (Intel Xeon), summing to 51 s.", "Together these used 85 vCPU-minutes."]}}